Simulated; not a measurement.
{"title": "A matched pair for the selective deposition of Mo: MoCl₅, with no inhibitor, on Mo(110) and on hydroxylated SiC", "precursor": "MoCl₅ [molybdenum pentachloride]", "co-reactant": "H₂ [hydrogen]", "series": ["Selective deposition: each precursor, with no inhibitor, on two surfaces. The first is bare Mo(110), and the second is 4H-SiC(0001), with one OH on each top Si atom", "Selective deposition: MoCl₅ [molybdenum pentachloride], with no inhibitor, on two surfaces. The first is bare Mo(110), and the second is each member in turn"], "method": "Plane-wave PAW DFT, on periodic slabs. Learned potentials quenched any glass and proposed the poses and paths, and r²SCAN+rVV10 refined the lowest, so it gives the structures, bond lengths and charges. The other functionals' energies are single points on those structures, with hybrids only where the slab has a gap. A lower pose or path may exist, and only a few sorts of first reaction were searched.", "known_errors": "Such calculations failed our test of whether they predict a measured selectivity. A kinetic rule, which we fixed beforehand, turned their energies into a call of growth on one surface, on the other, or with no selectivity. It was right for 22 of 50 published cases (44%), where always saying “no selectivity” is right for 25. Of the 25 selective cases it got 6 and had 3 backwards, and it called 9 of the other 25 selective. Where all the functionals agreed it was right for 19 of 38. On 24 further cases it got 11, as does that same guess. This tests the slabs, the energies and that rule together, and says nothing of any one energy's accuracy. The simpler comparisons of rates that are given here weren't tested themselves, and neither they nor the methods' agreement should be read as a forecast of whether or where a film grows. Each surface is one small, ideal patch, which is taken to stay as it is. A rate is that of the most reactive site that was found, however scarce, so a face with few such sites can seem as reactive as one with many. Steps, grain boundaries, dirt, later reactions, the precursor's decomposition in the gas and the growth of nuclei are left out, so a ratio of first steps' rates isn't a film's selectivity. This method's transition states missed our check against measurements: r²SCAN+rVV10 put 18 of 19, mostly of small molecules on silicon and metals, lower against the gas than experiments do, and was off by 0.38 eV on average (76% of their mean size, or 3.7 decades in a rate at 250 °C), and rev-vdW-DF2 by 0.30 eV (59%). A second check judged r²SCAN+rVV10's mean errors by pass marks that we fixed beforehand. Its measurements are mostly of small molecules, and its desorptions mostly of weakly bound ones, near 200 K. The 55 free-energy barriers to desorption from metals were 22% off, mostly too high, which passes, but is no better than guessing one value for all (rev-vdW-DF2 was 30% off, mostly too low, and misses). Without Au and Ag r²SCAN+rVV10's error is 32%, which would miss. The 31 on bare oxides and graphite were 18% off, which passes (rev-vdW-DF2 was 29% off, and misses). The 20 prefactors of desorption were 1.5 decades off, mostly too high, which only just passes, but is no better than guessing one value for all. The 16 free-energy barriers to a first reaction on metals were 26% off, mostly too low, which misses (rev-vdW-DF2 was 26% off, mostly too low, and misses). The 14 free-energy barriers to a layer's decomposition on metals were 51% off, mostly too high, which misses, and is no better than guessing one value for all (rev-vdW-DF2 was 50% off, and misses). The worst was four times too high, in a perfect layer that left its fragments no free site, and 3 more layers gave no value. The 10 chances that a precursor reacts at a collision were 4.2 decades off, too high in 8, which misses, and is no better than guessing one value for all (rev-vdW-DF2 was 4.0 decades off, too high in 8, and misses). About half of those references are our estimates from the dose that saturates a face, whereas the calculation is for its best site. The 12 chances that H₂ or CH₄ reacts at a collision with a metal were 1.6 decades off, too high in 12, which passes (rev-vdW-DF2 was 1.0 decades off, too high in 10, and passes). The 43 full layers' densities were 27% off, which misses. On metals the outcome was right for 42 of 43 molecules that react on heating, and 18 of 27 that leave whole, which misses. Another 5 of its slowest cases hadn't ended. No rate was checked for a precursor of Mo, Ru or Hf, on a native oxide, or for any precursor on a layer.", "definitions": "Energies are electronic ones, in eV, with no zero-point term. A binding energy, a top and a reaction energy count from the surface and the molecule apart, and are negative where they lie lower. A reaction's top is its highest saddle, or what stands in for one, and its products may lie higher still. Its barrier is that top above the whole molecule's bound state, as it's given. No barrier was searched between that state and the gas or a path's start, so the desorption barrier is taken as the binding's size. A reaction's values are those of the site where its path was followed, and its product may lie lower at another. A table of the fastest reaction's rates takes each method's own fastest at each temperature. A star marks what is bound to the surface, and ·H a molecule or ligand that has taken up a hydrogen.", "rates": {"about": "Rates are by transition-state theory, from each named method's energies on r²SCAN+rVV10's structures, with a value for each temperature. The spread is the range of the methods' logarithms. rev-vdW-DF2 and optB88-vdW are close kin, so their agreement shows little. Gases are ideal, with their translation, rigid rotation, symmetry number and spin. Calculated vibrations are r²SCAN+rVV10's harmonic ones, of the whole molecule and of the surface's light atoms that it engages. A small imaginary one counts as real, and any under 50 cm⁻¹ is raised to that. Every site is taken to cover 0.2 nm², to match the calculated one, to ignore its neighbours and to trap each molecule that strikes it while it's empty. Desorption follows from that by detailed balance. “At once” marks a constant over kT/h, about 10¹³ s⁻¹, where this theory fails and no spread is given. A reaction's rate is how fast an unreacted site is converted for good, if that were its only reaction. A product can fall back until its by-product leaves, or until a further step uses it up, which is assumed to take a second. Only the time that a site spends unreacted is counted, so a rate can exceed that step's. A reaction with no barrier, whose product lies below the bound molecule, is taken straight from the gas, with no wait as that molecule, so its rate is an upper limit. An H atom that splits off an arriving molecule on a metal is assumed not to return. The rate includes the wait for a molecule, so it can't exceed the collisions, and methods that all reach that limit may still differ on the barrier. Tunnelling, other conformers and a weakly bound molecule's free gliding are left out, so the spread isn't the whole error. These are single steps on an ideal face, and not rates of growth.", "celsius": [250, 400, 550], "pressures_Pa": {"precursor": 10, "co-reactant": 100}}, "surfaces": {"Mo(110)": {"is": "bare Mo(110)", "work_function_eV": {"r²SCAN+rVV10": 4.74}}, "hydroxylated SiC": {"is": "4H-SiC(0001), with one OH on each top Si atom", "note": "The full, ordered layer is an idealised ending. It ends on a hexagonally stacked bilayer, which is one of this polytype's two sorts of terrace.", "slab's_band_edges_from_the_vacuum_eV": {"r²SCAN+rVV10": {"highest_filled": -5.78, "lowest_empty": -3.0}, "HSE06-D3(BJ)": {"highest_filled": -6.28, "lowest_empty": -2.91}}}}, "precursor_on_the_clean_surfaces": {"Mo(110)": {"cell": "1.12 nm², 64 atoms before the gas, 3×3 k-points and 510 eV", "doubts": ["Some of these results are doubtful; see the notes after them."], "whole_molecule": {"held_by": "4 bonds between its Mo and the face's Mo and 8 bonds between its Cl and the face's Mo", "shortest_distances_Å": {"its Mo to the face's Mo": 2.58, "its Cl to the face's Mo": 2.41}, "its_most_stretched_bond": "Mo–Cl, by 16%", "bader_charge_of_the_bound_molecule_e": -1.8, "binding_energy_eV": {"r²SCAN+rVV10": -6.78, "rev-vdW-DF2": -6.31, "optB88-vdW": -6.23, "spread": "0.55 eV (8%)"}, "vibrations": "calculated", "desorption": {"log10_prefactor_per_second_at_400_C": 17.4, "log10_rate_constant_per_second": {"r²SCAN+rVV10": [-46.6, -32.3, -23.3], "rev-vdW-DF2": [-42.0, -28.8, -20.4], "optB88-vdW": [-41.3, -28.2, -19.9], "spread": [5.3, 4.1, 3.4]}}}, "fastest_reaction_by_r²SCAN+rVV10_at_400_C": {"equation": "MoCl₅ → MoCl₄* + Cl*", "doubts": ["Some of these results are doubtful; see the notes after them."], "sort": "scission of its Mo–Cl bond", "bader_charge_of_the_gas's_atoms_at_its_end_e": -2.19, "reaction_energy_eV": {"r²SCAN+rVV10": -7.56, "rev-vdW-DF2": -6.98, "optB88-vdW": -6.85, "spread": "0.71 eV (9%)"}, "vibrations": "calculated", "notes_on_the_results": {"doubts": ["No barrier was found on the path to its product, so its rate is an upper limit."]}}, "log10_rate_of_the_fastest_reaction_per_site_per_second": {"r²SCAN+rVV10": [4.1, 4.1, 4.0], "rev-vdW-DF2": [4.1, 4.1, 4.0], "optB88-vdW": [4.1, 4.1, 4.0], "spread": [0.0, 0.0, 0.0]}, "notes_on_the_results": {"doubts": ["The search for poses also met a reacted state (MoCl₅ → MoCl₃* + Cl* + Cl*) at about -7.7 eV in r²SCAN+rVV10, below the bound molecule and every product on the surface that is given. No path to it is given, so the molecule may be held more firmly than these values and rates suggest."]}}, "hydroxylated SiC": {"cell": "0.98 nm², 132 atoms before the gas, 1×1 k-points and 540 eV", "whole_molecule": {"held_by": "no bond or hydrogen bond, going by distances", "shortest_distances_Å": {"its Cl to the face's H": 2.7}, "bader_charge_of_the_bound_molecule_e": 0.01, "binding_energy_eV": {"r²SCAN+rVV10": -0.49, "rev-vdW-DF2": -0.39, "optB88-vdW": -0.6, "HSE06-D3(BJ)": -0.61, "spread": "0.22 eV (45%)"}, "vibrations": "calculated", "desorption": {"log10_rate_constant_per_second": {"r²SCAN+rVV10": ["at once", "at once", "at once"], "rev-vdW-DF2": ["at once", "at once", "at once"], "optB88-vdW": [12.1, 13.1, "at once"], "HSE06-D3(BJ)": [12.0, 13.1, "at once"]}}}, "fastest_reaction_by_r²SCAN+rVV10_at_400_C": {"equation": "O–H* + MoCl₅ → O–MoCl₄* + HCl", "doubts": ["Some of these results are doubtful; see the notes after them."], "sort": "exchange of its Cl with the face's O–H", "lengths_at_its_top_Å": {"O–H, parting": 0.99, "H–Cl, forming": 3.21, "Mo–O, forming": 2.22}, "barrier_eV": {"r²SCAN+rVV10": 0.94, "rev-vdW-DF2": 0.91, "optB88-vdW": 0.92, "HSE06-D3(BJ)": 0.99, "spread": "0.08 eV (9%)"}, "top_eV": {"r²SCAN+rVV10": 0.45, "rev-vdW-DF2": 0.52, "optB88-vdW": 0.33, "HSE06-D3(BJ)": 0.38, "spread": "0.19 eV (42%)"}, "reaction_energy_with_the_by_product_in_the_gas_eV": {"r²SCAN+rVV10": -0.18, "rev-vdW-DF2": -0.02, "optB88-vdW": -0.23, "HSE06-D3(BJ)": -0.41, "spread": "0.39 eV (217%)"}, "desorption_barrier_of_the_by_product_eV": {"r²SCAN+rVV10": 0.33, "rev-vdW-DF2": 0.29, "optB88-vdW": 0.36, "HSE06-D3(BJ)": 0.33, "spread": "0.07 eV (21%)"}, "vibrations": "calculated", "log10_prefactor_per_second_at_400_C": 10.8, "notes_on_the_results": {"doubts": ["An approximate top stands in for its transition state, so its rate is rough.", "Its saddle is DFT's version of a proposed path's top, and wasn't joined to the reactants and the product, so a higher one may lie on the way."]}}, "log10_rate_of_the_fastest_reaction_per_site_per_second": {"r²SCAN+rVV10": [-6.1, -5.2, -4.6], "rev-vdW-DF2": [-6.9, -5.8, -5.0], "optB88-vdW": [-5.0, -4.3, -3.9], "HSE06-D3(BJ)": [-5.5, -4.7, -4.2], "spread": [1.9, 1.5, 1.1]}}}, "co_reactant_on_the_clean_surface": {"Mo(110)": {"cell": "1.12 nm², 64 atoms before the gas, 3×3 k-points and 510 eV", "whole_molecule": {"held_by": "2 bonds between its H and the face's Mo", "shortest_distances_Å": {"its H to the face's Mo": 1.88}, "its_most_stretched_bond": "H–H, by 17%", "bader_charge_of_the_bound_molecule_e": -0.17, "binding_energy_eV": {"r²SCAN+rVV10": -0.5, "rev-vdW-DF2": -0.4, "optB88-vdW": -0.35, "spread": "0.15 eV (30%)"}, "vibrations": "calculated", "desorption": {"log10_prefactor_per_second_at_400_C": 14.4, "log10_rate_constant_per_second": {"r²SCAN+rVV10": [10.2, 11.2, 11.7], "rev-vdW-DF2": [11.1, 11.9, 12.3], "optB88-vdW": [11.6, 12.3, 12.6], "spread": [1.4, 1.1, 0.9]}}}, "fastest_reaction_by_r²SCAN+rVV10_at_400_C": {"equation": "H₂ → H* + H*", "doubts": ["Some of these results are doubtful; see the notes after them."], "sort": "scission of its H–H bond", "lengths_at_its_top_Å": {"H–H, parting": 1.06}, "bader_charge_of_the_gas's_atoms_at_its_end_e": -0.98, "barrier_eV": {"r²SCAN+rVV10": 0.05, "rev-vdW-DF2": 0.07, "optB88-vdW": 0.08, "spread": "0.03 eV"}, "top_eV": {"r²SCAN+rVV10": -0.45, "rev-vdW-DF2": -0.34, "optB88-vdW": -0.27, "spread": "0.18 eV (40%)"}, "reaction_energy_eV": {"r²SCAN+rVV10": -1.62, "rev-vdW-DF2": -1.41, "optB88-vdW": -1.33, "spread": "0.29 eV (18%)"}, "vibrations": "calculated", "log10_prefactor_per_second_at_400_C": 13.0, "notes_on_the_results": {"doubts": ["By r²SCAN+rVV10 at 400 °C its H could return within a second, so its rate holds only if that H is carried off."]}}, "log10_rate_of_the_fastest_reaction_per_site_per_second": {"r²SCAN+rVV10": [6.2, 6.2, 6.1], "rev-vdW-DF2": [6.2, 6.1, 6.0], "optB88-vdW": [6.2, 6.0, 5.9], "spread": [0.0, 0.2, 0.2]}}}, "comparison": {"about": "These are calculated steps on ideal slabs, and no forecast of whether or where a film grows, even where the methods agree. A rule that we built on such steps called 22 of 50 published cases of selective deposition rightly (44%), where always saying “no selectivity” gets 25. What follows comes from the same states as the rates above. The precursor's uptake is how often an empty site gains it for at least a second. Where the bound molecule stays that long, every collision is assumed to count, less any that a calculated saddle before that state turns back. Otherwise it's the collisions times the chance of its likeliest reaction that leaves its central atom there. It has a range where a product can fall back or carry that atom off, or where the whole molecule, if it ignored its neighbours, would fill most sites but leaves within a second, as the further step that uses that state up takes a second or no time. Where r²SCAN+rVV10 has a by-product leave within that second, its calculated exit is the further step, and gives no range.", "log10_of_the_precursor's_uptake_on_Mo(110)_over_that_on_hydroxylated SiC": {"r²SCAN+rVV10": [10.3, 9.3, 8.6], "rev-vdW-DF2": [11.0, 9.9, 9.1], "optB88-vdW": [9.1, 8.4, 7.9], "spread": [1.9, 1.5, 1.2]}, "at_400_C": "By r²SCAN+rVV10, on Mo(110) the precursor binds by 6.8 eV and stays, and is assumed to be taken up at every collision, which is an upper limit, as any barrier on its way in is left out. On hydroxylated SiC the precursor is taken up by reacting (O–H* + MoCl₅ → O–MoCl₄* + HCl), at very roughly 10^-5 s⁻¹. On hydroxylated SiC the top is approximate, so the rate is rough. On hydroxylated SiC part of that reaction's way has no calculated top, so the rate may be too high. Its calculated uptake is at least tenfold faster on Mo(110) by all 3 methods."}, "run_times": {"about": "Measured hours of all the calculations that this pair draws on, most of which other records share. A card is a GPU.", "programs": ["dft", "dft", "PET-MAD-S 1.6.0", "simple-dftd3 1.7"], "r²SCAN+rVV10": {"core_hours": 318.88}, "rev-vdW-DF2": {"core_hours": 14.16}, "optB88-vdW": {"core_hours": 13.03}, "HSE06-D3(BJ)": {"core_hours": 19.89}, "searches, and other runs": {"core_hours": 125.01, "card_hours": 0.05}}}